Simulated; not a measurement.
{"formula": "Ca3AlN3", "space_group": "P2_1/c", "property": "phonon spectrum", "method": {"name": "harmonic phonons by finite displacements in r²SCAN", "program": "The DFT code for the forces and phonopy 4.13 for the interpolation, with our own scripts for the force constants and sums", "known_error": "In our tests of r²SCAN on insulators without moments, the highest optical frequency at Γ, without any longitudinal shift, was typically 1.3% from the measured one (91 crystals) and the entropy at 298 K 1.2% (62), with nine in ten within about 6 and 4%, but one soft polar mode was 30% too low."}, "notes": ["The force constants are from frozen waves at 8 distinct wavevectors, on a superlattice that is at least 12 Å across.", "The LO–TO splitting is from Born charges and ε∞ found by perturbation theory with r²SCAN.", "The optical frequencies at Γ are without the shift of the longitudinal modes.", "The sums over the modes are given whether or not the crystal survives to each temperature, and leave out anharmonicity and thermal expansion.", "An instability between the calculated wavevectors could be missed, as could a weak one to a uniform strain.", "The Debye temperature is that of a Debye spectrum with the same mean frequency, and can lie far from the usual one, which rests on the sound waves.", "The dispersion's lines are in the reciprocal axes of the conventional cell, and run from Γ up to the wave that doubles the primitive cell. A point with * is interpolated, which is least sure for the lowest branches, and can make a real mode imaginary. At ζ = 0 the longitudinal modes have their shift for that direction.", "Wavevectors q are in the reciprocal axes of the conventional cell.", "The remaining notes are on the crystal's structure and ground state.", "The gap in r²SCAN is typically 20 to 30% too narrow, by our tests."], "structure": {"cell": {"a": 6.854, "b": 6.099, "c": 9.761, "beta": 93.83}, "sites": [["Ca", "4e", 0.076, 0.1419, 0.1495], ["Ca", "4e", 0.3529, 0.7175, 0.8047], ["Ca", "4e", 0.3729, 0.2069, 0.9238], ["Al", "4e", 0.1601, 0.5904, 0.0601], ["N", "4e", 0.1033, 0.0389, 0.3823], ["N", "4e", 0.2585, 0.6242, 0.5288], ["N", "4e", 0.3397, 0.0685, 0.6762]], "relaxed_in": "r²SCAN", "starting_structure": "a calculated one from the Materials Project"}, "values": {"has_imaginary_modes": false, "highest_frequency_cm-1": 742, "optical_frequencies_at_gamma_cm-1": [85, 93, 103, 105, 123, 126, 127, 131, 148, 148, 158, 161, 161, 173, 191, 197, 198, 206, 206, 210, 213, 217, 220, 224, 238, 239, 244, 248, 249, 250, 260, 262, 266, 270, 271, 272, 284, 288, 293, 296, 297, 298, 311, 322, 324, 328, 338, 350, 354, 359, 367, 370, 392, 398, 410, 415, 419, 422, 438, 442, 448, 483, 493, 500, 514, 546, 549, 560, 572, 603, 614, 628, 631, 646, 656, 658, 662, 677, 690, 694, 705], "highest_longitudinal_frequency_at_gamma_cm-1": 742, "frequencies_at_zone_boundary_cm-1": {"q = (1/2, 0, 0)": [63, 83, 95, 97, 99, 101, 118, 119, 127, 128, 128, 140, 153, 169, 177, 180, 182, 183, 187, 187, 203, 204, 214, 215, 217, 219, 225, 228, 233, 234, 236, 250, 250, 262, 263, 267, 267, 274, 281, 283, 286, 290, 295, 296, 299, 317, 320, 322, 341, 343, 347, 354, 356, 364, 382, 388, 400, 407, 408, 416, 421, 430, 445, 463, 496, 500, 501, 504, 545, 549, 593, 595, 621, 627, 628, 631, 645, 654, 661, 677, 686, 702, 706, 723], "q = (1/2, 0, 1/2)": [68, 68, 92, 92, 110, 110, 124, 124, 127, 127, 136, 136, 147, 147, 172, 172, 182, 182, 197, 197, 206, 206, 211, 211, 226, 226, 232, 232, 234, 234, 243, 243, 255, 255, 259, 259, 270, 270, 277, 277, 296, 296, 302, 302, 302, 302, 318, 318, 341, 341, 352, 352, 373, 373, 375, 375, 400, 400, 414, 414, 435, 435, 442, 442, 495, 495, 510, 510, 541, 541, 609, 609, 617, 617, 633, 633, 645, 645, 665, 665, 687, 687, 720, 720], "q = (0, 0, 1/2)": [71, 71, 78, 78, 100, 100, 108, 108, 118, 118, 131, 131, 153, 153, 170, 170, 186, 186, 195, 195, 207, 207, 213, 213, 216, 216, 226, 226, 233, 233, 247, 247, 253, 253, 260, 260, 279, 279, 288, 288, 302, 302, 304, 304, 313, 313, 331, 331, 334, 334, 357, 357, 373, 373, 387, 387, 399, 399, 420, 420, 430, 430, 450, 450, 496, 496, 501, 501, 546, 546, 568, 568, 611, 611, 636, 636, 660, 660, 665, 665, 691, 691, 714, 714], "q = (0, 1/2, 1/2)": [84, 84, 105, 105, 118, 118, 119, 119, 142, 142, 144, 144, 175, 175, 175, 175, 185, 185, 193, 193, 202, 202, 208, 208, 219, 219, 228, 228, 228, 228, 236, 236, 238, 238, 254, 254, 274, 274, 276, 276, 292, 292, 296, 296, 313, 313, 321, 321, 338, 338, 343, 343, 359, 359, 393, 393, 417, 417, 418, 418, 435, 435, 445, 445, 491, 491, 502, 502, 539, 539, 559, 559, 623, 623, 644, 644, 654, 654, 670, 670, 703, 703, 706, 706], "q = (0, 1/2, 0)": [90, 90, 94, 94, 110, 110, 137, 137, 141, 141, 146, 146, 156, 156, 176, 176, 186, 186, 198, 198, 201, 201, 208, 208, 221, 221, 226, 226, 231, 231, 237, 237, 244, 244, 250, 250, 271, 271, 281, 281, 284, 284, 296, 296, 313, 313, 316, 316, 343, 343, 345, 345, 361, 361, 395, 395, 415, 415, 421, 421, 426, 426, 450, 450, 487, 487, 500, 500, 541, 541, 558, 558, 625, 625, 648, 648, 656, 656, 670, 670, 696, 696, 710, 710], "q = (1/2, 1/2, 1/2)": [92, 92, 111, 111, 122, 122, 130, 130, 158, 158, 160, 160, 167, 167, 172, 172, 178, 178, 185, 185, 197, 197, 214, 214, 222, 222, 223, 223, 230, 230, 238, 238, 242, 242, 260, 260, 268, 268, 282, 282, 287, 287, 294, 294, 300, 300, 312, 312, 326, 326, 359, 359, 363, 363, 381, 381, 410, 410, 410, 410, 437, 437, 445, 445, 492, 492, 498, 498, 542, 542, 580, 580, 622, 622, 649, 649, 662, 662, 674, 674, 682, 682, 712, 712], "q = (1/2, 1/2, 0)": [94, 94, 109, 109, 123, 123, 139, 139, 149, 149, 158, 158, 163, 163, 178, 178, 182, 182, 193, 193, 199, 199, 203, 203, 210, 210, 215, 215, 230, 230, 238, 238, 251, 251, 252, 252, 270, 270, 283, 283, 290, 290, 295, 295, 298, 298, 319, 319, 333, 333, 352, 352, 368, 368, 384, 384, 407, 407, 409, 409, 426, 426, 450, 450, 484, 484, 505, 505, 544, 544, 582, 582, 625, 625, 644, 644, 658, 658, 672, 672, 687, 687, 713, 713]}, "dispersion_cm-1": {"(ζ, 0, 0)": {"ζ = 0": [0, 0, 0, 85, 93, 104, 105, 123, 126, 127, 131, 148, 152, 158, 161, 161, 173, 192, 197, 199, 206, 207, 213, 215, 219, 224, 235, 238, 239, 244, 248, 249, 251, 259, 262, 266, 270, 271, 273, 284, 290, 293, 296, 297, 307, 311, 322, 328, 338, 338, 350, 354, 359, 367, 380, 392, 410, 415, 418, 422, 432, 438, 442, 448, 483, 493, 506, 514, 546, 549, 560, 592, 614, 628, 629, 646, 652, 656, 658, 662, 690, 694, 705, 727], "ζ = 1/4*": [41, 56, 90, 90, 91, 100, 108, 109, 128, 131, 134, 134, 156, 162, 162, 176, 180, 188, 193, 197, 201, 207, 208, 214, 221, 224, 226, 234, 234, 241, 245, 249, 254, 261, 262, 264, 270, 271, 280, 284, 289, 290, 300, 301, 308, 309, 313, 325, 337, 342, 348, 352, 361, 362, 382, 395, 404, 405, 416, 422, 426, 431, 448, 452, 489, 492, 506, 510, 543, 547, 581, 593, 618, 624, 631, 640, 647, 656, 660, 668, 688, 698, 706, 725], "ζ = 1/2": [63, 83, 95, 97, 99, 101, 118, 119, 127, 128, 128, 140, 153, 169, 177, 180, 182, 183, 187, 187, 203, 204, 214, 215, 217, 219, 225, 228, 233, 234, 236, 250, 250, 262, 263, 267, 267, 274, 281, 283, 286, 290, 295, 296, 299, 317, 320, 322, 341, 343, 347, 354, 356, 364, 382, 388, 400, 407, 408, 416, 421, 430, 445, 463, 496, 500, 501, 504, 545, 549, 593, 595, 621, 627, 628, 631, 645, 654, 661, 677, 686, 702, 706, 723]}, "(0, ζ, 0)": {"ζ = 0": [0, 0, 0, 85, 95, 103, 105, 123, 126, 128, 131, 148, 148, 159, 161, 161, 179, 191, 197, 202, 206, 207, 210, 213, 217, 220, 227, 238, 239, 247, 248, 249, 250, 259, 262, 266, 270, 272, 272, 284, 288, 293, 297, 298, 311, 322, 323, 324, 338, 350, 354, 359, 367, 370, 388, 392, 398, 411, 415, 419, 422, 442, 442, 448, 483, 500, 506, 514, 546, 549, 561, 572, 603, 628, 631, 646, 651, 656, 662, 677, 680, 694, 705, 732], "ζ = 1/4*": [46, 60, 86, 94, 112, 113, 117, 125, 126, 137, 138, 141, 151, 153, 158, 164, 185, 196, 198, 199, 203, 206, 213, 213, 217, 224, 224, 231, 234, 234, 243, 245, 250, 251, 257, 266, 269, 271, 280, 283, 288, 292, 295, 296, 309, 313, 319, 323, 331, 339, 347, 360, 371, 373, 386, 398, 404, 411, 415, 419, 424, 436, 447, 448, 489, 491, 498, 511, 543, 545, 558, 565, 612, 630, 640, 651, 652, 656, 663, 677, 685, 694, 704, 725], "ζ = 1/2": [90, 90, 94, 94, 110, 110, 137, 137, 141, 141, 146, 146, 156, 156, 176, 176, 186, 186, 198, 198, 201, 201, 208, 208, 221, 221, 226, 226, 231, 231, 237, 237, 244, 244, 250, 250, 271, 271, 281, 281, 284, 284, 296, 296, 313, 313, 316, 316, 343, 343, 345, 345, 361, 361, 395, 395, 415, 415, 421, 421, 426, 426, 450, 450, 487, 487, 500, 500, 541, 541, 558, 558, 625, 625, 648, 648, 656, 656, 670, 670, 696, 696, 710, 710]}, "(0, 0, ζ)": {"ζ = 0": [0, 0, 0, 85, 93, 105, 112, 123, 126, 127, 131, 148, 149, 158, 161, 161, 173, 197, 199, 206, 206, 207, 213, 217, 218, 224, 234, 238, 239, 244, 248, 249, 251, 259, 262, 266, 270, 271, 272, 284, 292, 293, 296, 297, 311, 322, 324, 328, 338, 350, 354, 359, 366, 367, 389, 392, 406, 410, 415, 422, 426, 438, 442, 448, 483, 493, 503, 514, 546, 549, 560, 574, 609, 614, 628, 646, 656, 658, 662, 671, 690, 694, 705, 721], "ζ = 1/4*": [39, 39, 61, 90, 95, 105, 105, 112, 121, 127, 130, 131, 154, 159, 167, 168, 181, 192, 200, 202, 202, 209, 211, 214, 221, 221, 226, 229, 238, 238, 243, 246, 250, 256, 261, 265, 273, 280, 282, 289, 294, 298, 299, 300, 314, 316, 328, 329, 335, 346, 354, 355, 370, 371, 389, 389, 401, 406, 418, 421, 426, 435, 446, 450, 488, 494, 502, 510, 546, 547, 563, 572, 610, 613, 630, 642, 658, 659, 662, 669, 690, 693, 708, 720], "ζ = 1/2": [71, 71, 78, 78, 100, 100, 108, 108, 118, 118, 131, 131, 153, 153, 170, 170, 186, 186, 195, 195, 207, 207, 213, 213, 216, 216, 226, 226, 233, 233, 247, 247, 253, 253, 260, 260, 279, 279, 288, 288, 302, 302, 304, 304, 313, 313, 331, 331, 334, 334, 357, 357, 373, 373, 387, 387, 399, 399, 420, 420, 430, 430, 450, 450, 496, 496, 501, 501, 546, 546, 568, 568, 611, 611, 636, 636, 660, 660, 665, 665, 691, 691, 714, 714]}}, "density_of_states": {"bin_width_cm-1": 40, "percent_of_modes": [0, 1, 6, 8, 8, 12, 10, 10, 6, 5, 7, 2, 5, 2, 2, 3, 6, 4, 0]}, "mean_frequency_cm-1": 339, "mean_frequency_by_element_cm-1": {"Ca": 216, "Al": 426, "N": 434}, "debye_temperature_of_the_mean_frequency_K": 651, "widest_gap_cm-1": 22, "branch_groups": [{"branches": 64, "range_cm-1": [0, 463], "kinetic_energy_percent": {"Ca": 55, "N": 33, "Al": 11}}, {"branches": 4, "range_cm-1": [483, 516], "kinetic_energy_percent": {"N": 57, "Al": 37}}, {"branches": 2, "range_cm-1": [538, 549], "kinetic_energy_percent": {"N": 90}}, {"branches": 14, "range_cm-1": [558, 742], "kinetic_energy_percent": {"N": 75, "Al": 23}}], "zero_point_energy_meV_per_atom": 63.1, "vibrational_free_energy_meV_per_atom": {"50 K": 63, "100 K": 62, "200 K": 53, "298 K": 37, "600 K": -50, "1000 K": -222}, "vibrational_entropy_J_per_K_mol_atoms": {"50 K": 0.9, "100 K": 4.2, "200 K": 12.4, "298 K": 19.5, "600 K": 34.7, "1000 K": 47.0}, "isochoric_heat_capacity_J_per_K_mol_atoms": {"50 K": 2.4, "100 K": 7.9, "200 K": 15.8, "298 K": 19.6, "600 K": 23.3, "1000 K": 24.3}, "isochoric_specific_heat_at_298_K_J_per_g_K": 0.725, "mean_on_site_force_constant_N_per_m": {"Ca": 130, "Al": 334, "N": 181}, "rms_displacement_along_one_axis_at_298_K_Å": {"Ca": 0.087, "Al": 0.066, "N": 0.086}, "rms_displacement_along_one_axis_at_0_K_Å": {"Ca": 0.049, "Al": 0.043, "N": 0.059}, "rms_displacement_by_axis_at_298_K_Å": {"Ca": {"a": 0.085, "b": 0.087, "c": 0.088}, "Al": {"a": 0.067, "b": 0.066, "c": 0.064}, "N": {"a": 0.084, "b": 0.084, "c": 0.09}}}, "ground_state": {"method": "r²SCAN", "program": "dft", "energy_above_hull_meV_per_atom": 0, "magnetic_order": "none"}, "notes_on_the_results": {"notes": ["The zone's boundary is listed only where a wave doubles the cell. The softest mode there has 68% of its kinetic energy on Ca, 19% on N and 13% on Al, and moves the atoms mostly along b. Ca moves furthest."]}, "run_times": {"this_property": ["r²SCAN single point, 190 runs: from 13 s (28 atoms, 64 k-points) to 2.1 min (56 atoms, 32 k-points) on 16 vCPUs, summing to 2.0 h.", "r²SCAN DFPT permittivity and Born charges with their ground state (28 atoms, 24 k-points, further k-points of its own for the field's response): 89 s on 4 vCPUs (Intel Xeon Platinum 8488C).", "phonopy, phonon spectrum and thermal properties from given force constants (28 atoms): 23 s on 4 vCPUs (Intel Xeon).", "phonopy, phonon density of states from given force constants (28 atoms): 6 s on 4 vCPUs (Intel Xeon).", "phonopy, phonon dispersion from given force constants (28 atoms): 2 s on 4 vCPUs (Intel Xeon).", "Together these used 32 vCPU-hours."]}}